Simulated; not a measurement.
{"formula": "VSb2F8", "space_group": "C2/c", "property": "magnetic ground state among collinear orders", "method": {"name": "r²SCAN+U (U = 1 eV on V)", "program": "dft", "known_error": "On oxides and halides with a U in our tests, it told rightly whether a magnet has a net moment or is an antiferromagnet in 158 of 184, missed measured ordered moments by 0.3 μB on average, and gave an order to 10 of 11 that really have none. Its competing phases and elements may have used any of our builds. Put on one zero, their energies agreed within 0.13 meV per atom in nine of ten, but about one magnetic run in fifty ended in another state."}, "notes": ["The moments are spins alone, and a site's is that within a sphere whose radius is about 0.4 of its atom's shortest bond.", "The values with spin–orbit coupling rest on a further run, with no atom moved and the spins started along c. All the others leave it out.", "In our tests on five chlorides and bromides, the gap in r²SCAN with a U was up to 1.5 eV too narrow. We have tested no fluoride, whose gap may be several eV too narrow."], "caution": "Some of these results are doubtful; see the notes after them.", "values": {"magnetic_order": "ferromagnetic", "kind_of_order_is_decided_in_this_method": false, "net_moment_μB_per_formula_unit": 3.0, "magnetisation_T": 0.18, "site_moments_μB": {"V": 2.27}, "with_spin_orbit": {"sizes_of_spin_moments_μB": {"V": 2.27}, "net_spin_moment_μB_per_formula_unit": 3.0}, "without_it_on_the_same_k_points": {"sizes_of_spin_moments_μB": {"V": 2.27}, "net_spin_moment_μB_per_formula_unit": 3.0}, "list_of_orders": [{"order": "parallel spins", "energy_meV_per_magnetic_atom": 0}, {"order": "spins opposed in half of the V–V pairs at 5.52 Å and none at 5.56 Å", "energy_meV_per_magnetic_atom": 0.1}, {"order": "spins opposed in half of the V–V pairs at 5.52 Å and half at 5.56 Å", "energy_meV_per_magnetic_atom": 0.1}, {"order": "spins opposed in none of the V–V pairs at 5.52 Å and half at 5.56 Å", "energy_meV_per_magnetic_atom": 0.1}, {"order": "spins opposed in all of the V–V pairs at 5.52 Å and none at 5.56 Å", "energy_meV_per_magnetic_atom": 0.2}]}, "structure": {"cell": {"a": 11.784, "b": 8.091, "c": 10.721, "beta": 129.26}, "sites": [["V", "4e", 0, 0.0818, 0.25], ["Sb", "8f", 0.1669, 0.2112, 0.646], ["F", "8f", 0.0164, 0.0947, 0.9002], ["F", "8f", 0.0192, 0.2536, 0.4113], ["F", "8f", 0.1071, 0.393, 0.7032], ["F", "8f", 0.2238, 0.1007, 0.3803]], "relaxed_in": "r²SCAN+U (U = 1 eV on V)", "starting_structure": "a calculated one from the Alexandria database"}, "ground_state": {"method": "r²SCAN+U", "program": "dft", "energy_above_hull_meV_per_atom": 107}, "notes_on_the_results": {"notes": ["By their coarse meshes of k-points, the list's energies can be several meV off.", "The lowest orders that were compared lie within 1 meV per magnetic atom of each other, so in this method the crystal would order only below about 10 K, if at all, unless other pairs of spins couple more strongly.", "The crystal's relaxation moved far from the starting structure.", "The magnetic order is undecided, since the lowest states are too close to rank with confidence. One of them has opposed spins and no net moment, and the values are for another.", "This is the lowest state found from 16 collinear starts. The list's distances and energies, per V, are from rougher runs with fewer k-points, on the structure relaxed from parallel spins. In the rougher runs, an opposed order at +0.2 meV per V has a gap in r²SCAN+U that is 0.07 eV wider than parallel spins'. The list leaves out further states, from +0.2 up."]}}